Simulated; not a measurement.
{"material": "amorphous Ca₀.₆Si₀.₄O₁.₄ on monolayer WSe₂", "family": "amorphous insulators on monolayer channels", "design": {"channel": "WSe2", "host": "Ca", "guest": "Si", "share": 0.4, "nitrogen": 0}, "what": "one periodic stack of amorphous Ca₀.₆Si₀.₄O₁.₄ and monolayer WSe₂, with two interfaces", "formula": "Ca33W12H8O81Se24Si22", "method": "A stack is periodic, with one perfect trigonal prismatic sheet of 12 formula units between the two faces of a film of the insulator. The film was melted and quenched alone by the learned potential PET-MAD, with every mass set to 25 u, and four hydrogens on each face, which extra anions balance (two H₂O in an oxide). Restraints kept it within 21 Å, the anions apart, and each hydrogen on an anion near its face. That potential, with D3's dispersion, laid the sheet on the film and set the stack's height. Then r²SCAN+rVV10 relaxed its atoms for up to about eight steps at Γ, and r²SCAN at one other k-point lined up the sheet and the film's middle by the potentials at their atoms. The insulator's edges are medians over 6 cells of the glass alone, which PET-MAD quenched and r²SCAN relaxed. They are from PBE0 with 1/ε∞ of exact exchange, in one snapshot of PET-MAD's zero-point and 300 K vibrations. The sheet is cut from the 2H crystal, as r²SCAN+rVV10 relaxes that. Its edges are the free sheet's in HSE06, each moved as spin–orbit coupling moves r²SCAN's. The code is our DFT code, but for the crystal, the spin–orbit shifts and the glass's ε∞, which are VASP's.", "check_against_measurements": {"summary": "This method failed its check, against 20 barriers for holes by photoemission on MoS₂ and WS₂ of one or more layers. A change of insulator was 1.31 eV off (root mean square), where 0.5 was allowed and predicting no change gives 1.28. The values were 1.0 eV off, and the worst, one each of TiO₂ and ZnO, 2.5 eV. Three changes of channel on silica were 0.95 eV off, against 0.57. Six conduction edges by internal photoemission were from 0.4 eV too low to 1.4 eV too high. These figures are from before hydrogen was tethered to the anions in the melt. The channel's gap, which the barrier for electrons subtracts, is unchecked, as are the density, the permittivity and the bonds.", "properties": {}}, "caveats": ["The barriers rest on the dipoles of the film's faces, which the potential and the assumed amount of hydrogen set, and the standard errors leave that out. The potential feels no long-range field, and nothing keeps a film unpolarised. So a stack's barriers are for the film's middle, between faces whose own can differ by 2 eV. An insulator that is grown on a sheet may meet it quite differently, and its screening of the sheet's gap isn't included.", "A stack has a gap if r²SCAN gives it over 0.3 eV at its one k-point. The others are averaged in, and the mean is unsound if they are the majority.", "By our own rule, a cell is partly crystallised if its cations' strongest Bragg peak is over half a perfect crystal's. Glassy ones have 0.15 to 0.4 of it, and some lie between.", "The hybrid's gaps of these glasses can miss those of real films by about 2 eV either way. Silica's is 9.9 eV against a measured 8.9 (Afanas'ev and Stesmans, 2000).", "The quick quench leaves defects in some films, such as molecules of water, or silicon with under four anions."], "this_stack": {"electron_barrier_ev": 2.975, "hole_barrier_ev": 2.038, "r2scan_gap_at_one_k_point_ev": 2.206}, "mean_of_all_stacks": {"electron_barrier_ev": 2.675, "hole_barrier_ev": 2.337, "percent_with_a_gap": 100.0}, "partly_crystallised": false, "strongest_bragg_peak_of_the_cations": 0.208, "closest_pair_across_without_hydrogen": {"atoms": "Se–O", "angstrom": 2.99}, "hydrogens_on_no_anion": 0, "quench_ps": 15.6, "structure_from_learned_potential": {"lattice_angstrom": [[11.424, 0.0, 0.0], [-5.712, 9.894, 0.0], [0.0, 0.0, 25.801]], "sites_fractional": [["W", 0.1615, 0.6621, 0.0712], ["Se", 0.8281, 0.3304, 0.0064], ["Se", 0.8284, 0.3275, 0.1359], ["W", 0.3284, 0.9955, 0.0703], ["Se", 0.994, 0.6606, 0.0074], ["Se", 0.9964, 0.6628, 0.1366], ["W", 0.1596, 0.1603, 0.0695], ["Se", 0.8285, 0.8278, 0.0073], ["Se", 0.829, 0.8304, 0.1358], ["W", 0.3279, 0.4958, 0.0702], ["Se", 0.9931, 0.1618, 0.0056], ["Se", 0.9949, 0.1617, 0.1345], ["W", 0.4948, 0.8311, 0.0694], ["Se", 0.1615, 0.4955, 0.0059], ["Se", 0.1617, 0.4948, 0.1353], ["W", 0.4936, 0.3266, 0.0712], ["Se", 0.1599, 0.9932, 0.0057], ["Se", 0.1621, 0.9963, 0.135], ["W", 0.6617, 0.6635, 0.0717], ["Se", 0.3288, 0.3287, 0.0059], ["Se", 0.3242, 0.3254, 0.1335], ["W", 0.8279, 0.9961, 0.0704], ["Se", 0.4965, 0.6626, 0.0059], ["Se", 0.4942, 0.6663, 0.1337], ["W", 0.6613, 0.163, 0.0706], ["Se", 0.3267, 0.8283, 0.0056], ["Se", 0.3289, 0.8301, 0.1349], ["W", 0.8297, 0.4955, 0.0724], ["Se", 0.4949, 0.1627, 0.0059], ["Se", 0.4941, 0.161, 0.1354], ["W", 0.9955, 0.8278, 0.0716], ["Se", 0.6622, 0.4958, 0.0093], ["Se", 0.6603, 0.495, 0.136], ["W", 0.9942, 0.3288, 0.0706], ["Se", 0.6626, 0.9971, 0.0055], ["Se", 0.6613, 0.9965, 0.134], ["O", 0.9268, 0.0672, 0.6628], ["O", 0.4831, 0.1032, 0.8323], ["O", 0.6289, 0.7918, 0.6747], ["O", 0.4738, 0.679, 0.3799], ["O", 0.4171, 0.929, 0.4915], ["Ca", 0.2238, 0.3508, 0.6246], ["O", 0.0121, 0.3265, 0.637], ["O", 0.3544, 0.458, 0.3228], ["O", 0.7788, 0.9388, 0.9029], ["O", 0.7911, 0.9807, 0.3568], ["Ca", 0.2032, 0.3427, 0.254], ["Ca", 0.0927, 0.5528, 0.64], ["Ca", 0.7324, 0.3652, 0.3625], ["Si", 0.9058, 0.6485, 0.603], ["Ca", 0.5253, 0.533, 0.8407], ["Si", 0.6466, 0.6863, 0.7102], ["O", 0.3131, 0.4704, 0.8055], ["Ca", 0.8497, 0.9387, 0.2796], ["O", 0.9755, 0.5013, 0.3797], ["Si", 0.6825, 0.8517, 0.8565], ["O", 0.5193, 0.1901, 0.3229], ["O", 0.9923, 0.4721, 0.7231], ["Ca", 0.1172, 0.3211, 0.8373], ["O", 0.5372, 0.034, 0.6285], ["O", 0.34, 0.6862, 0.7482], ["O", 0.2015, 0.9661, 0.6177], ["Si", 0.6822, 0.3635, 0.4859], ["Ca", 0.7032, 0.7825, 0.3937], ["Ca", 0.2251, 0.2153, 0.3787], ["O", 0.6222, 0.9003, 0.2573], ["Ca", 0.8927, 0.1476, 0.4204], ["Si", 0.3626, 0.5556, 0.7523], ["Si", 0.0835, 0.058, 0.5099], ["O", 0.6503, 0.5581, 0.687], ["O", 0.0688, 0.426, 0.3002], ["O", 0.2233, 0.8687, 0.7998], ["O", 0.3612, 0.6286, 0.498], ["O", 0.3491, 0.2408, 0.635], ["O", 0.3561, 0.4163, 0.4219], ["Si", 0.1702, 0.9662, 0.7795], ["Ca", 0.4526, 0.3512, 0.7089], ["O", 0.9673, 0.7694, 0.6506], ["Si", 0.9844, 0.5155, 0.4443], ["Ca", 0.1958, 0.4039, 0.4766], ["O", 0.0317, 0.6787, 0.5658], ["O", 0.9962, 0.7509, 0.8921], ["Si", 0.8718, 0.7791, 0.7883], ["O", 0.6062, 0.4254, 0.5185], ["O", 0.2869, 0.0571, 0.3841], ["Ca", 0.9232, 0.3532, 0.5535], ["Ca", 0.3971, 0.0973, 0.4652], ["O", 0.3989, 0.2597, 0.8803], ["O", 0.9359, 0.7812, 0.2843], ["Ca", 0.6128, 0.0224, 0.5424], ["O", 0.4348, 0.4922, 0.232], ["O", 0.8215, 0.1383, 0.5828], ["O", 0.3903, 0.1254, 0.5537], ["O", 0.1457, 0.9576, 0.7168], ["Ca", 0.1308, 0.6676, 0.7631], ["O", 0.2152, 0.5256, 0.3892], ["O", 0.3168, 0.7148, 0.5936], ["Si", 0.2811, 0.1213, 0.5932], ["O", 0.3169, 0.4592, 0.7018], ["O", 0.2877, 0.9612, 0.2941], ["O", 0.8557, 0.6974, 0.3767], ["O", 0.1887, 0.7668, 0.6791], ["Ca", 0.6441, 0.0352, 0.3265], ["Si", 0.3593, 0.5205, 0.3796], ["Si", 0.6066, 0.1192, 0.6806], ["O", 0.7264, 0.5047, 0.3033], ["Ca", 0.9339, 0.7317, 0.4909], ["O", 0.4028, 0.5322, 0.5852], ["Ca", 0.0849, 0.8099, 0.349], ["O", 0.5296, 0.7334, 0.8644], ["O", 0.75, 0.7618, 0.4758], ["O", 0.898, 0.6558, 0.78], ["Si", 0.9655, 0.2586, 0.3154], ["O", 0.678, 0.9508, 0.8109], ["Ca", 0.4938, 0.6781, 0.2847], ["Ca", 0.4372, 0.8173, 0.6665], ["O", 0.8256, 0.2396, 0.339], ["O", 0.5333, 0.6243, 0.7571], ["O", 0.9266, 0.9624, 0.531], ["O", 0.5507, 0.0178, 0.7309], ["O", 0.605, 0.2786, 0.435], ["O", 0.7964, 0.3703, 0.7903], ["O", 0.8559, 0.4989, 0.6264], ["O", 0.0931, 0.1622, 0.4652], ["O", 0.9889, 0.3846, 0.4659], ["O", 0.1367, 0.9557, 0.4941], ["Si", 0.9434, 0.3855, 0.7768], ["O", 0.6682, 0.8413, 0.5567], ["O", 0.0141, 0.9229, 0.8007], ["Ca", 0.5825, 0.2996, 0.5936], ["Si", 0.3931, 0.0484, 0.3442], ["Ca", 0.4392, 0.8751, 0.8043], ["O", 0.1857, 0.6913, 0.3261], ["O", 0.2698, 0.2036, 0.2857], ["Si", 0.8869, 0.1745, 0.6397], ["O", 0.8, 0.678, 0.5736], ["Ca", 0.5868, 0.6074, 0.535], ["Ca", 0.6823, 0.1544, 0.8041], ["O", 0.1607, 0.4683, 0.56], ["Ca", 0.3592, 0.7719, 0.4322], ["Ca", 0.7833, 0.4697, 0.7127], ["O", 0.705, 0.2684, 0.5275], ["O", 0.7432, 0.9941, 0.4733], ["Ca", 0.4995, 0.371, 0.2856], ["Ca", 0.2474, 0.8479, 0.5465], ["Si", 0.3187, 0.5969, 0.5586], ["O", 0.7687, 0.7682, 0.8348], ["Ca", 0.8051, 0.0144, 0.7361], ["O", 0.044, 0.4828, 0.8233], ["Si", 0.1148, 0.5409, 0.3461], ["O", 0.1677, 0.147, 0.5624], ["O", 0.9288, 0.2361, 0.7819], ["O", 0.1145, 0.1659, 0.8905], ["Ca", 0.9706, 0.9398, 0.8948], ["Si", 0.8032, 0.6669, 0.3158], ["Ca", 0.8224, 0.8702, 0.6186], ["O", 0.8353, 0.4923, 0.4649], ["O", 0.9647, 0.1794, 0.2637], ["O", 0.6003, 0.2589, 0.6833], ["O", 0.097, 0.6697, 0.4555], ["Ca", 0.8713, 0.5395, 0.856], ["O", 0.7985, 0.798, 0.7367], ["O", 0.7712, 0.1657, 0.6825], ["O", 0.2705, 0.122, 0.7964], ["Si", 0.7687, 0.893, 0.5076], ["O", 0.6635, 0.4768, 0.8876], ["O", 0.4471, 0.9541, 0.3689], ["O", 0.6894, 0.7125, 0.3073], ["O", 0.511, 0.3388, 0.7897], ["Si", 0.1283, 0.8639, 0.6669], ["Si", 0.4244, 0.2039, 0.8234], ["O", 0.0536, 0.2391, 0.3599], ["H", 0.6135, 0.93, 0.2232], ["H", 0.4704, 0.5104, 0.1974], ["H", 0.2523, 0.1156, 0.2746], ["H", 0.289, 0.8796, 0.2853], ["H", 0.6767, 0.5108, 0.9226], ["H", 0.4882, 0.316, 0.8959], ["H", 0.0899, 0.7831, 0.8843], ["H", 0.2083, 0.1908, 0.8953]]}, "structure_after_r2scan": {"lattice_angstrom": [[11.424, 0.0, 0.0], [-5.712, 9.894, 0.0], [0.0, 0.0, 25.801]], "sites_fractional": [["W", 0.1027, 0.6199, 0.0638], ["Se", 0.7704, 0.2859, 0.999], ["Se", 0.7694, 0.285, 0.1289], ["W", 0.27, 0.9525, 0.0643], ["Se", 0.9355, 0.6185, 0.999], ["Se", 0.9368, 0.6193, 0.1291], ["W", 0.1018, 0.1202, 0.0653], ["Se", 0.7691, 0.7852, 0.9986], ["Se", 0.7693, 0.7861, 0.1288], ["W", 0.2702, 0.4534, 0.0647], ["Se", 0.9377, 0.1199, 0.9993], ["Se", 0.9337, 0.1177, 0.1295], ["W", 0.4354, 0.7867, 0.0624], ["Se", 0.1033, 0.4519, 0.9996], ["Se", 0.1022, 0.4529, 0.129], ["W", 0.4347, 0.284, 0.0658], ["Se", 0.1027, 0.9543, 0.0006], ["Se", 0.102, 0.9513, 0.1291], ["W", 0.6025, 0.6198, 0.064], ["Se", 0.2698, 0.2858, 0.0008], ["Se", 0.2683, 0.2862, 0.1302], ["W", 0.7704, 0.9527, 0.0632], ["Se", 0.4356, 0.6182, 0.9986], ["Se", 0.4365, 0.6239, 0.1278], ["W", 0.6026, 0.1196, 0.0636], ["Se", 0.2681, 0.7864, 0.9983], ["Se", 0.2699, 0.7857, 0.1285], ["W", 0.7711, 0.4524, 0.0641], ["Se", 0.4355, 0.12, 0.9995], ["Se", 0.4364, 0.1173, 0.1296], ["W", 0.935, 0.7844, 0.0641], ["Se", 0.6, 0.4493, 0.001], ["Se", 0.6057, 0.4528, 0.1285], ["W", 0.936, 0.2846, 0.0644], ["Se", 0.604, 0.9535, 0.998], ["Se", 0.6024, 0.9523, 0.1272], ["O", 0.9275, 0.0874, 0.6792], ["O", 0.5092, 0.1229, 0.8332], ["O", 0.6221, 0.7969, 0.6757], ["O", 0.4976, 0.6825, 0.3792], ["O", 0.4191, 0.9285, 0.4954], ["Ca", 0.2269, 0.3598, 0.6296], ["O", 0.0075, 0.3333, 0.6347], ["O", 0.384, 0.4684, 0.3198], ["O", 0.8033, 0.9909, 0.8969], ["O", 0.8111, 0.9835, 0.3575], ["Ca", 0.233, 0.3439, 0.2553], ["Ca", 0.0553, 0.5497, 0.6365], ["Ca", 0.7577, 0.3691, 0.3715], ["Si", 0.8999, 0.6797, 0.6105], ["Ca", 0.5327, 0.5405, 0.8424], ["Si", 0.6403, 0.6904, 0.7111], ["O", 0.3233, 0.4897, 0.8111], ["Ca", 0.8835, 0.9458, 0.2832], ["O", 0.0074, 0.5194, 0.38], ["Si", 0.6968, 0.8663, 0.8613], ["O", 0.5445, 0.2056, 0.3323], ["O", 0.9668, 0.4633, 0.7289], ["Ca", 0.1258, 0.3358, 0.8369], ["O", 0.5327, 0.0312, 0.6303], ["O", 0.3338, 0.6908, 0.7481], ["O", 0.237, 0.9796, 0.6108], ["Si", 0.7179, 0.3854, 0.4926], ["Ca", 0.7209, 0.7843, 0.3936], ["Ca", 0.2467, 0.2095, 0.3775], ["O", 0.6613, 0.9054, 0.2561], ["Ca", 0.9192, 0.1536, 0.4156], ["Si", 0.3657, 0.5673, 0.7559], ["Si", 0.0898, 0.0516, 0.5073], ["O", 0.6296, 0.5525, 0.6915], ["O", 0.0983, 0.4415, 0.2996], ["O", 0.2273, 0.8799, 0.7946], ["O", 0.3764, 0.6254, 0.5], ["O", 0.3503, 0.2512, 0.633], ["O", 0.3815, 0.4155, 0.418], ["Si", 0.1898, 0.988, 0.7731], ["Ca", 0.4354, 0.3388, 0.7111], ["O", 0.9881, 0.8199, 0.6478], ["Si", 0.0148, 0.5192, 0.445], ["Ca", 0.2199, 0.3989, 0.4728], ["O", 0.006, 0.6785, 0.5686], ["O", 0.0248, 0.7859, 0.8909], ["Si", 0.8846, 0.8005, 0.7845], ["O", 0.669, 0.4835, 0.5179], ["O", 0.3025, 0.0444, 0.3844], ["Ca", 0.9347, 0.284, 0.5421], ["Ca", 0.4226, 0.1065, 0.4667], ["O", 0.4243, 0.282, 0.878], ["O", 0.974, 0.7895, 0.2978], ["Ca", 0.6071, 0.0398, 0.5492], ["O", 0.4632, 0.4912, 0.2294], ["O", 0.8142, 0.1131, 0.5956], ["O", 0.4402, 0.1724, 0.5528], ["O", 0.1887, 0.9959, 0.7098], ["Ca", 0.1241, 0.6702, 0.7597], ["O", 0.241, 0.5283, 0.3882], ["O", 0.283, 0.69, 0.5907], ["Si", 0.3127, 0.1393, 0.5886], ["O", 0.3168, 0.4602, 0.7085], ["O", 0.3543, 0.9746, 0.2919], ["O", 0.8686, 0.6975, 0.3869], ["O", 0.1816, 0.7713, 0.6763], ["Ca", 0.6712, 0.0431, 0.3239], ["Si", 0.3843, 0.524, 0.3775], ["Si", 0.5984, 0.1225, 0.6812], ["O", 0.7584, 0.5098, 0.3108], ["Ca", 0.8993, 0.7103, 0.4938], ["O", 0.4101, 0.5456, 0.5917], ["Ca", 0.1068, 0.8101, 0.368], ["O", 0.5751, 0.7326, 0.8849], ["O", 0.7636, 0.8039, 0.4763], ["O", 0.9028, 0.6704, 0.7819], ["Si", 0.9953, 0.2736, 0.3127], ["O", 0.6507, 0.939, 0.8168], ["Ca", 0.5276, 0.6819, 0.2821], ["Ca", 0.4225, 0.8112, 0.6627], ["O", 0.8553, 0.2494, 0.3386], ["O", 0.5365, 0.6457, 0.7615], ["O", 0.9403, 0.9918, 0.536], ["O", 0.5447, 0.0117, 0.7283], ["O", 0.6299, 0.286, 0.4462], ["O", 0.791, 0.3683, 0.8073], ["O", 0.845, 0.5396, 0.6424], ["O", 0.1065, 0.1543, 0.4599], ["O", 0.0127, 0.3808, 0.4601], ["O", 0.1137, 0.929, 0.4908], ["Si", 0.9329, 0.3865, 0.7847], ["O", 0.6684, 0.8658, 0.5547], ["O", 0.0324, 0.9444, 0.7909], ["Ca", 0.6245, 0.3635, 0.6006], ["Si", 0.4246, 0.0529, 0.3476], ["Ca", 0.4376, 0.9021, 0.7975], ["O", 0.2202, 0.7096, 0.3313], ["O", 0.3011, 0.2064, 0.287], ["Si", 0.8849, 0.1851, 0.6496], ["O", 0.791, 0.708, 0.5828], ["Ca", 0.5912, 0.6377, 0.5379], ["Ca", 0.7208, 0.1595, 0.8427], ["O", 0.1685, 0.4403, 0.5535], ["Ca", 0.3864, 0.7778, 0.4349], ["Ca", 0.7557, 0.4608, 0.7274], ["O", 0.7454, 0.3058, 0.5394], ["O", 0.7843, 0.0599, 0.4842], ["Ca", 0.5313, 0.381, 0.2902], ["Ca", 0.2201, 0.8161, 0.5365], ["Si", 0.3133, 0.5848, 0.5587], ["O", 0.8007, 0.8118, 0.8341], ["Ca", 0.7602, 0.0065, 0.7386], ["O", 0.0492, 0.4945, 0.8253], ["Si", 0.1454, 0.5546, 0.3465], ["O", 0.1952, 0.1479, 0.5532], ["O", 0.9206, 0.238, 0.7926], ["O", 0.1382, 0.1871, 0.8893], ["Ca", 0.9892, 0.9679, 0.8874], ["Si", 0.8335, 0.6712, 0.3237], ["Ca", 0.8223, 0.9072, 0.6221], ["O", 0.8657, 0.4964, 0.4626], ["O", 0.9915, 0.1924, 0.2611], ["O", 0.5863, 0.2587, 0.6838], ["O", 0.1315, 0.6699, 0.4599], ["Ca", 0.8946, 0.5683, 0.8603], ["O", 0.7961, 0.8022, 0.735], ["O", 0.7658, 0.1847, 0.6865], ["O", 0.298, 0.1408, 0.7936], ["Si", 0.7844, 0.9323, 0.511], ["O", 0.6934, 0.5232, 0.8916], ["O", 0.4891, 0.9717, 0.3761], ["O", 0.7216, 0.7165, 0.3086], ["O", 0.5364, 0.3594, 0.7879], ["Si", 0.1503, 0.89, 0.6615], ["Si", 0.4522, 0.2237, 0.8217], ["O", 0.0844, 0.2463, 0.355], ["H", 0.648, 0.9337, 0.2225], ["H", 0.5019, 0.5039, 0.1954], ["H", 0.2929, 0.1214, 0.2764], ["H", 0.3127, 0.8766, 0.2939], ["H", 0.7126, 0.5978, 0.9144], ["H", 0.5083, 0.33, 0.8976], ["H", 0.115, 0.8203, 0.8772], ["H", 0.2328, 0.2131, 0.8921]]}, "definitions": "The barrier for holes is the channel's valence edge less the insulator's, and that for electrons is the insulator's conduction edge less the channel's. By our own rule, the glass's valence edge passes over one filled level for every 20 anions, which in oxides usually puts it 0.2 to 0.7 eV under the highest, and with nitrogen can put it further. Its conduction edge passes over up to as many empty levels that are spread over fewer than ten atoms.", "run_times": ["r²SCAN and HSE06 on the channel in our DFT code, 2 runs (3 to 12 atoms): 24 to 45 s each on 16 vCPUs (AMD EPYC, Intel Xeon).", "melt, quench and vibrations of the glass with PET-MAD, 6 runs (113 atoms): 1,828 to 2,548 s each on 4 vCPUs (AMD EPYC).", "r²SCAN relaxation of the glass in our DFT code, 6 runs (113 atoms): 233 to 663 s each on 16 vCPUs (AMD EPYC, Intel Xeon).", "levels of the glass in our DFT code, once with HSE06 and twice with dielectric-dependent PBE0, 6 runs (113 atoms): 206 to 513 s each on 16 vCPUs (AMD EPYC, Intel Xeon).", "melt and quench of the film with PET-MAD, 16 runs (144 atoms): 1,176 to 3,022 s each on 4 vCPUs (AMD EPYC, Intel Xeon).", "relaxation of the sheet on the film with PET-MAD and D3, 16 runs (180 atoms): 320 to 656 s each on 4 vCPUs (AMD EPYC, Intel Xeon).", "r²SCAN+rVV10 relaxation of the stack in our DFT code, 16 runs (180 atoms): 82 to 363 s each on 16 vCPUs (AMD EPYC, Intel Xeon)."]}